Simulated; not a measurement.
{"material": "amorphous Sn₄₄In₃₆W₂₀ oxide", "nominal_atomic_percent": {"In": 11.92, "O": 66.89, "Sn": 14.57, "W": 6.62}, "how_its_cells_were_made": "The learned potential PET-MAD-S 1.6 cooled 6 melts of about 101 atoms (starting temperature 3500 to 4000 K) at 76 to 240 K/ps, with its pressure corrected to DFT's, to 45% of their starting temperature, and then to 300 K in a few ps. VASP, in r²SCAN+rVV10 without spin, then relaxed each glass's atoms and volume at 0 K. Springs kept the hot anions from pairing. So fast a quench leaves more disorder than a real glass has, and the composition may really crystallise or unmix.", "cell": "Number 6 of 6. One cell's values scatter about the glass's.", "atoms_in_the_cell": {"In": 12, "O": 67, "Sn": 14, "W": 7}, "structure": {"method": "A learned potential's quench, last relaxed in r²SCAN+rVV10 by our DFT code.", "cubic_cell_side_angstrom": 10.909, "positions_angstrom": {"In": [[1.61, 10.74, 0.52], [1.47, 6.97, 0.23], [5.58, 0.36, 0.97], [9.11, 1.06, 1.65], [4.05, 0.2, 8.58], [0.81, 9.66, 3.25], [7.37, 8.1, 4.57], [2.62, 5.83, 6.55], [0.76, 3.45, 0.67], [4.87, 2.59, 5.86], [3.65, 8.4, 2.43], [3.97, 8.93, 5.69]], "O": [[4.39, 7.05, 6.31], [5.27, 1.77, 4.0], [9.63, 2.77, 0.52], [7.01, 7.23, 7.2], [8.24, 3.29, 3.51], [5.5, 9.16, 0.38], [6.64, 3.74, 6.36], [0.99, 1.65, 10.55], [1.43, 7.56, 6.45], [1.38, 4.42, 7.59], [0.25, 10.52, 5.13], [4.42, 10.46, 2.52], [10.78, 7.84, 3.61], [5.82, 9.51, 4.88], [1.91, 8.78, 1.36], [7.95, 7.11, 2.73], [6.88, 1.15, 6.04], [1.42, 7.71, 9.17], [10.2, 5.92, 7.22], [9.37, 3.53, 5.9], [5.76, 5.02, 8.59], [3.2, 6.02, 8.64], [4.42, 2.12, 7.84], [2.81, 9.76, 7.19], [0.67, 2.66, 5.21], [7.98, 9.7, 7.46], [8.67, 5.12, 1.49], [8.02, 9.14, 1.37], [6.38, 6.41, 0.28], [1.22, 0.64, 7.95], [10.24, 3.0, 8.55], [2.66, 9.02, 4.12], [0.71, 5.08, 10.13], [9.85, 1.54, 3.6], [8.34, 10.15, 4.39], [10.26, 7.56, 0.49], [3.05, 3.38, 3.74], [9.16, 8.06, 5.7], [7.59, 2.72, 8.87], [3.15, 1.0, 5.33], [6.8, 6.1, 4.87], [5.37, 1.03, 9.98], [9.64, 5.42, 4.05], [9.05, 5.2, 9.37], [6.52, 3.29, 0.29], [4.3, 4.17, 10.32], [5.63, 7.83, 2.65], [5.61, 4.71, 2.74], [7.17, 0.71, 2.26], [10.48, 10.34, 1.53], [9.52, 0.93, 7.21], [2.66, 10.08, 9.69], [4.14, 1.92, 1.45], [3.26, 6.22, 3.15], [1.26, 5.4, 4.79], [1.72, 0.61, 2.52], [0.87, 5.87, 1.92], [5.42, 9.73, 7.82], [7.8, 8.5, 9.83], [10.71, 9.29, 7.48], [2.61, 4.2, 1.4], [0.21, 9.97, 9.79], [3.61, 6.69, 0.33], [8.95, 0.35, 10.35], [5.32, 7.59, 9.13], [4.15, 4.5, 6.08], [0.41, 3.66, 2.84]], "Sn": [[9.42, 10.06, 6.09], [6.67, 0.34, 4.22], [8.28, 4.07, 10.73], [7.47, 5.09, 3.26], [5.82, 5.59, 6.54], [9.46, 9.33, 10.87], [3.45, 1.22, 3.26], [4.67, 3.8, 1.34], [9.92, 6.59, 2.26], [10.71, 6.83, 5.44], [1.3, 1.03, 6.02], [10.47, 1.07, 9.15], [8.1, 2.45, 6.95], [5.63, 2.95, 9.26]], "W": [[4.52, 6.11, 9.73], [6.81, 8.64, 8.27], [10.05, 3.22, 4.19], [10.77, 4.74, 8.48], [2.14, 4.87, 3.21], [1.38, 9.23, 8.29], [6.61, 7.98, 1.13]]}}, "density": {"method": "The volume that VASP's r²SCAN+rVV10 gave after the learned potential's quench.", "known_error": "It was 4% from the measured density (root mean square) in 45 oxide glasses and dense films.", "g_per_cm3": 6.91}, "thermal_conductivity": {"method": "Calculated by the harmonic theory of Allen and Feldman, in r²SCAN+rVV10 without spin, by our plane-wave PAW DFT code. That relaxed the cell's atoms again at its volume, to 0.003 eV/Å, and found its force constants by perturbation theory, at 500 eV and Γ. They were interpolated to 4×4×4 wavevectors, with the long-ranged forces of the Born charges. A mode's diffusivity sums its couplings to the others by the heat flux, and we gave that sum's delta function a Gaussian's standard deviation of 1.1 meV, which is four spacings of the lower half of the modes. The modes have Bose–Einstein statistics, and the structure is frozen at every temperature. Anharmonicity, the long free paths of sound waves, any electrons' heat and a film's interfaces are left out.", "known_error": "It usually reads low, and it failed its check on films. For about 55 bulk oxide glasses at room temperature, it gave a median 0.8 of the measured value, and 0.65 to 1.1 for eight in ten. About a quarter of those were measured as diffusivities, which we multiplied by our own heat capacities. For 19 oxide and nitride films the median was 0.8 too, but that range was 0.5 to 1.6, and it predicted the changes between one laboratory's films no better than assuming none. In–Zn and In–Ga–Zn oxides read 0.45 to 0.75, and no oxide of Hf or Zr could be checked. Other temperatures are nearly unchecked, and the cold values can be much lower still, as Si₃N₄'s was at 100 K.", "cautions": ["Some of these results are doubtful; see the notes after them."], "at_300_k_w_per_m_k": 0.704, "along_x_y_and_z_at_300_k_w_per_m_k": [0.708, 0.703, 0.701], "by_temperature_w_per_m_k": {"100 K": 0.406, "150 K": 0.525, "200 K": 0.606, "250 K": 0.663, "300 K": 0.704, "400 K": 0.755, "500 K": 0.784, "600 K": 0.802}, "notes_on_the_results": {"cautions": ["In this cell, some interpolated modes away from Γ are imaginary, and are left out."]}}, "dielectric_response": {"method": "Perturbation theory in r²SCAN+rVV10 by our DFT code, on a shifted 2×2×2 mesh, with the ions' part from the harmonic modes at Γ. One soft mode can dominate that part in a cell.", "known_error": "These weren't themselves checked against measurements. In 356 oxide cells both constants were a median 2% above those of a method in VASP, whose static constant erred by about 25% against measured oxides. That one was 1.6 to 1.8 times too high for five of nine films with much La or Zr, and only 0.4 to 0.6 of the four highest measured constants, those of Nb₂O₅, SrTa₂O₆, LaLuO₃ and a bismuth borate.", "electronic_dielectric_constant": 4.38, "static_dielectric_constant": 20.4, "mean_born_charges_e": {"In": 3.5, "O": -2.13, "Sn": 4.28, "W": 5.84}}, "notes_on_the_results": {"remarks": ["1 of the 6 melts showed Bragg peaks at first, and ended amorphous only when cooled again, faster."]}, "run_times": ["r²SCAN+rVV10 relaxation, perturbation theory with a field and Allen–Feldman sums in our DFT code (100 atoms): 645 s on 16 vCPUs (AMD EPYC)."]}